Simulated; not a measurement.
{"formula": "CsMnI2Cl", "space_group": "P4/mmm", "property": "band gap", "method": {"name": "HSE06, without phonons or spin–orbit coupling, but for the values that name the coupling", "program": "dft", "known_error": "We have no test on such magnets, and in our tests on 44 magnetic insulators of 3d metals HSE06 missed the measured gap by 0.7 eV on average."}, "notes": ["Whether the gap is direct is judged in the zone of the magnetic cell, which is twice as large as the crystal's primitive cell and folds its bands.", "Excitations within a partly filled d shell can absorb light far below this gap.", "That is with the moments along c, and is only an estimate, since a magnet's band edges may be other states in the two methods.", "The remaining notes are on the crystal's structure and ground state.", "r²SCAN+U+rVV10 can choose the wrong magnetic order, or give one to a crystal that really has none."], "caution": "The crystal's structure or ground state is in some doubt; see the notes after the results.", "structure": {"cell": {"a": 5.887, "c": 5}, "sites": [["Cs", "1a", 0, 0, 0], ["Mn", "1d", 0.5, 0.5, 0.5], ["I", "2e", 0, 0.5, 0.5], ["Cl", "1c", 0.5, 0.5, 0]], "relaxed_in": "r²SCAN+U+rVV10 (U = 1.7 eV on Mn)", "starting_structure": "a calculated one from the Alexandria database"}, "values": {"band_gap_eV": 3.24, "gap_type": "direct", "least_direct_gap_eV": 3.24, "band_gap_with_spin_orbit_eV": 3.08, "sizes_of_the_largest_moments_within_atomic_spheres_μB": {"Mn": 4.44}}, "ground_state": {"method": "r²SCAN+U+rVV10", "program": "dft", "energy_above_hull_meV_per_atom": 48, "band_gap_eV": 2.73, "band_gap_with_spin_orbit_eV": 2.57, "magnetic_order": "antiferromagnetic"}, "notes_on_the_results": {"notes": ["The gap with spin–orbit coupling is HSE06's, less the 0.16 eV that the coupling takes from the gap in r²SCAN+U+rVV10 on this structure.", "The remaining notes are on the crystal's structure and ground state.", "The crystal's relaxation moved far from the starting structure.", "The crystal's relaxation began in space group I4cm with 10 atoms in the primitive cell, and ended within 0.03 Å of the higher symmetry of space group P4/mmm."]}, "run_times": {"this_property": ["HSE06 single point with band energies (10 atoms, 3×3×3 k-mesh, bands at 4 k-points, spin-polarised): 40 s on 16 vCPUs (Intel Xeon)."]}}